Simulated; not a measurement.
{"formula": "Fe2B2O5", "space_group": "P-1", "property": "relaxed structure and ground state", "method": {"name": "PBEsol", "program": "VASP 6.6.1", "in_general": "The crystal is relaxed with density functional theory in VASP, a plane-wave PAW code, using PBEsol, a GGA functional, with spin. DFT starts from a learned potential's guess (PET-MAD or PET-OMat) where that lies near the starting structure, and from the starting structure too where the guess goes far. A few collinear magnetic orders are tried wherever a moment survives, and the relaxation keeps the starting symmetry unless such an order lowers it. All this is at 0 K, for perfectly ordered crystals, without zero-point energy, spin–orbit coupling, a Hubbard U or long-range dispersion forces. VASP gives the energies, forces and stresses, and our own optimiser moves the atoms and the cell, with the stress corrected for the finite cutoff."}, "values": {"volume_Å3_per_atom": 9.44, "density_g_per_cm3": 4.17, "formation_energy_eV_per_atom": -1.72, "band_gap_eV": 0.23, "least_direct_gap_eV": 0.38, "magnetic_order": "antiferromagnetic", "net_spin_moment_μB_per_formula_unit": 0.0, "largest_atomic_spin_moment_μB": 3.34}, "structure": {"cell": {"a": 3.06, "b": 6.474, "c": 8.816, "alpha": 102.66, "beta": 88.27, "gamma": 94.43}, "sites": [["Fe", "2i", 0.2049, 0.3679, 0.1162], ["Fe", "2i", 0.2201, 0.7842, 0.6774], ["B", "2i", 0.3213, 0.307, 0.631], ["B", "2i", 0.3471, 0.8678, 0.1662], ["O", "2i", 0.2569, 0.0715, 0.163], ["O", "2i", 0.2478, 0.2724, 0.4778], ["O", "2i", 0.2875, 0.5006, 0.7323], ["O", "2i", 0.2655, 0.6904, 0.0527], ["O", "2i", 0.4494, 0.1397, 0.6937]], "relaxed_in": "PBEsol", "starting_structure": "a calculated one from the Materials Project", "before_relaxation": {"space_group": "P-1", "cell": {"a": 3.212, "b": 6.18, "c": 9.302, "alpha": 104.31, "beta": 90.26, "gamma": 91.57}, "sites": [["Fe", "2i", 0.241, 0.363, 0.1009], ["Fe", "2i", 0.2489, 0.7955, 0.6412], ["B", "2i", 0.3022, 0.3229, 0.6447], ["B", "2i", 0.3427, 0.8731, 0.1682], ["O", "2i", 0.2337, 0.0867, 0.178], ["O", "2i", 0.2376, 0.2768, 0.4969], ["O", "2i", 0.2536, 0.527, 0.7396], ["O", "2i", 0.2562, 0.6892, 0.0566], ["O", "2i", 0.4327, 0.1441, 0.703]]}}, "notes_on_the_results": {"notes": ["Relaxed Fe₂B₂O₅: space group P-1, 18 atoms in the primitive cell, 9.44 Å³ per atom, 4.17 g/cm³", "Neighbours: Fe1 and Fe2 have 6 O at 1.97 to 2.33 Å and 1 Fe at 2.53 Å [FeO₆ octahedron, uneven bonds, angles 61 to 105°]. B1 and B2 have 3 O at 1.34 to 1.41 Å. O1, O3 and O4 have 1 B at 1.36 to 1.38 Å and 3 Fe at 2.02 to 2.27 Å. O2 has 1 B at 1.34 Å and 2 Fe at 1.97 and 2.10 Å. O5 has 2 B at 1.40 and 1.41 Å (133° apart) and 1 Fe at 2.33 Å.", "Formation energy: −1.720 eV per atom, from hcp Fe (space group P6_3/mmc, antiferromagnetic in PBEsol, unlike the real metal; PBEsol puts this form 36 meV per atom lower than bcc Fe), α-rhombohedral B (space group R-3m) and O₂ molecules.", "Magnetism: antiferromagnetic, with no net moment. Spins are parallel out to 3.35 Å, and opposed in all of the Fe2–Fe2 pairs at 4.43 Å and in all at 4.68 Å. The spins form alternating (011) layers, 4.6 Å apart. The moments within atomic spheres, whose radii are about 0.4 of each atom's shortest bond and so grow with it, are Fe1 ±3.34, Fe2 ±3.30, O1 ±0.11, O2 ±0.08, O3 ±0.12, O4 ±0.09 μB.", "This is the lowest state found from 40 collinear starts. On the structure relaxed from parallel spins, rougher runs with fewer k-points give the states these energies in meV per Fe, by the share of pairs that are opposed: this order (none of Fe1–Fe2 at 2.54 Å, none of Fe1–Fe1 at 3.28 Å, all of Fe2–Fe2 at 4.42 Å, all of Fe1–Fe2 at 4.78 Å and none at 4.80 Å), −14.1; none of Fe1–Fe2 at 2.54 Å, all of Fe1–Fe1 at 3.28 Å, all of Fe2–Fe2 at 4.42 Å, none of Fe1–Fe2 at 4.78 Å and none at 4.80 Å, −11.9; none of Fe1–Fe2 at 2.54 Å, all of Fe1–Fe1 at 3.28 Å, all of Fe2–Fe2 at 4.42 Å, all of Fe1–Fe2 at 4.78 Å and none at 4.80 Å, −10.2; parallel, 0; all of Fe1–Fe2 at 2.54 Å, none of Fe1–Fe1 at 3.28 Å, none of Fe2–Fe2 at 4.42 Å, all of Fe1–Fe2 at 4.78 Å and all at 4.80 Å, +325. With each relaxed and with the full k-points, this state lies 14.9 meV per Fe below parallel spins. The list leaves out further states, from −8.9 up.", "Band gap (PBEsol): 0.23 eV, indirect. The least direct gap is 0.38 eV. That is in the zone of the magnetic cell, which is twice as large as the crystal's primitive cell and folds its bands."]}, "run_times": {"this_calculation": ["The learned potential PET-OMat, first guess at the structure, which DFT may not use (18 atoms): 10 s on 4 vCPUs (AMD EPYC).", "VASP, PBEsol single point, 50 runs: from 48 s (18 atoms, 60 k-points, light settings) to 39 min (36 atoms, 36 k-points, spin-polarised, light settings) on 32 vCPUs, summing to 5.2 h.", "The learned potential PET-OMat, finite-difference Hessian to precondition DFT's relaxation, 3 runs: from 14 s (18 atoms) to 16 s (36 atoms) on 4 vCPUs (AMD EPYC), summing to 46 s.", "VASP, PBEsol relaxation, 3 runs (spin-polarised): from 5.1 min (18 atoms, 60 k-points, 3 steps) to 46 min (18 atoms, 120 k-points, 13 steps) on 32 vCPUs, summing to 71 min.", "VASP, PBEsol single point with band energies (36 atoms, 60 k-points, bands at 264 k-points, spin-polarised): 58 min on 32 vCPUs (Intel Xeon).", "Together these used 234 vCPU-hours."]}}